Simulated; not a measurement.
{"formula": "Pd2PtSn4", "space_group": "R-3m", "property": "Bader charges", "method": {"name": "r²SCAN, with Bader's analysis of the density", "program": "our DFT code", "known_error": "In our tests on over 100 crystals, our DFT code's and VASP's mean charges of an element differed by 0.01 e in the median, and by about 0.3 e at most, in perchlorates, where our DFT code's match a calculation with all the electrons."}, "notes": ["Sites are numbered by element in the order of the structure's list, and are given only where an element's atoms differ by 0.05 e or more.", "A Bader charge is not an oxidation state: in a salt it's usually smaller, and in an alloy it also counts how the atoms share the space.", "Our own script averages the atoms' charges, and gives any maximum of the density on a bond between two like atoms of a non-metal or metalloid to those atoms.", "Electrons between the atoms, as in an electride, count as an atom's unless the density has a maximum there.", "The values leave out spin–orbit coupling."], "values": {"mean_charges_e": {"Pd": -0.69, "Pt": -1.01, "Sn": 0.6}, "charges_of_unlike_sites_e": {"Sn1": 0.47, "Sn2": 0.73}, "mean_basin_volumes_Å3": {"Pd": 20.1, "Pt": 23.1, "Sn": 21.2}}, "structure": {"cell": {"a": 4.269, "c": 28.186}, "sites": [["Pd", "6c", 0, 0, 0.0977], ["Pt", "3a", 0, 0, 0], ["Sn", "6c", 0, 0, 0.1987], ["Sn", "6c", 0, 0, 0.3785]], "relaxed_in": "r²SCAN", "starting_structure": "a calculated one from the Alexandria database"}, "ground_state": {"method": "r²SCAN", "program": "our DFT code", "energy_above_hull_meV_per_atom": 24, "magnetic_order": "none"}, "run_times": {"this_property": ["Our DFT code, r²SCAN single point with Bader charges (7 atoms, 722 k-points): 17 s on 4 vCPUs (AMD EPYC)."]}}